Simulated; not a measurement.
{"material": "amorphous Ti₆₄Ta₂₄P₁₂", "family": "amorphous metals", "design": {"base": "Ti", "second": "Ta", "second_percent": 24, "third": "P", "third_percent": 12, "fourth": null, "fourth_percent": 0}, "nominal_atomic_percent": {"P": 12.0, "Ta": 24.0, "Ti": 64.0}, "method": "One cell of this glass, which learned potentials quenched from the melt and DFT then relaxed. One cell's values scatter about the glass's. So fast a quench leaves more disorder than a real glass has, and the composition may really crystallise or unmix. VASP then calculated the cells in r²SCAN at one k-point, without spin. A cell counts as relaxed if no force is over 0.15 eV/Å. For the moduli, our DFT code relaxed the atoms of this cell further, to a tolerance of 0.01 eV/Å, in r²SCAN at one k-point, at VASP's volume and with spin treated as in VASP. No atom moved by more than 0.07 Å. Our DFT code then relaxed the atoms again under each of six strains, at ±1%. A cell gives no moduli if an atom then moves by over 0.15 Å. One k-point is coarse for a metal, so a finer mesh could move the moduli either way. The moduli are Voigt's averages, an upper bound. Neighbours are counted within the mean of their solid-angle shells (but within 0.4 Å of the sum of their covalent radii for a pair of B or P with B, Si, P or Ge), and their means are over the atoms. The mean bond length averages each kind of bond's median. The formation energy is from the elements' crystals and molecules, whose runs had their own cutoff and k-meshes, with no correction.", "check_against_measurements": {"summary": "Against measurements on amorphous metals, this method's mean error, and its root-mean-square error in a change, were: density 3% high and 9% (31 cases); Young's modulus 9% low and 17% (58 cases, and 2 with no value). Over amorphous materials of all sorts, they were 1% high and 2% for 50 bond lengths, and 1% high and 13% for 53 coordination numbers. No formation energy or thermal conductivity was compared. Magnetisations were compared almost only for alloys rich in Fe, Co and Ni. The spins start parallel, so a dilute alloy can keep a moment here and really be no ferromagnet, as Co₄₅Y₅₅ did, with 0.12 T. Moduli for which DFT relaxed the atoms under strain, as here, weren't compared with measurements. In those that were, a learned potential proposed how the atoms shift, which relaxes them less fully, and so gives stiffer values. So this record's method is probably further below measured moduli, on average, than that comparison shows.", "properties": {"density": {"bar": "missed, with an error in a change of 9%, against a bar of 5.5% and 80% for predicting no change", "least_change_taken_as_resolved": "10%"}, "Young's modulus": {"bar": "unchecked", "least_change_taken_as_resolved": "22%"}}}, "atoms_in_the_cell": {"P": 12, "Ta": 24, "Ti": 64}, "density_g_per_cm3": 7.7, "youngs_modulus_gpa": 111.972, "mean_coordination": 12.24, "mean_bond_length_angstrom": 2.883, "formation_energy_ev_per_atom": -0.227, "bulk_modulus_gpa": 136.451, "shear_modulus_gpa": 41.069, "failures": [], "structure_from_the_learned_potential": {"cubic_cell_side_angstrom": 11.905, "positions_angstrom": {"P": [[11.344, 0.434, 10.815], [7.846, 6.879, 10.065], [3.218, 3.422, 1.965], [6.733, 7.761, 1.256], [6.628, 0.768, 0.091], [6.217, 0.16, 3.923], [8.511, 3.623, 8.581], [8.754, 9.954, 10.874], [4.534, 3.141, 5.876], [11.514, 0.812, 4.046], [8.583, 7.976, 5.983], [10.521, 4.457, 0.738]], "Ta": [[5.991, 8.181, 6.099], [9.935, 11.168, 2.669], [0.176, 9.222, 2.405], [11.242, 9.997, 11.781], [0.378, 5.656, 11.045], [6.239, 11.206, 6.304], [10.255, 10.89, 9.047], [3.153, 11.657, 8.09], [6.989, 4.632, 10.452], [8.728, 6.052, 7.913], [7.607, 1.386, 2.343], [9.097, 8.865, 1.319], [8.075, 3.799, 3.567], [3.322, 7.004, 5.067], [1.848, 1.765, 3.26], [2.094, 7.403, 0.557], [1.563, 4.059, 9.158], [2.54, 1.559, 0.442], [3.967, 0.766, 5.029], [6.842, 10.514, 1.584], [8.074, 1.266, 7.525], [2.703, 7.982, 7.645], [4.979, 6.43, 11.692], [5.609, 6.786, 8.727]], "Ti": [[4.549, 9.072, 1.04], [1.84, 11.053, 3.601], [0.817, 4.116, 1.92], [8.03, 7.09, 3.4], [6.405, 5.126, 1.858], [9.124, 3.501, 6.07], [8.958, 0.843, 4.784], [9.205, 0.302, 0.101], [11.217, 10.573, 5.28], [5.19, 9.634, 8.43], [0.934, 8.403, 5.374], [2.26, 2.639, 6.937], [2.28, 10.413, 0.792], [0.841, 10.249, 7.781], [2.85, 6.443, 9.769], [11.059, 3.764, 7.892], [3.528, 9.014, 10.386], [5.373, 5.123, 4.564], [8.327, 3.134, 0.401], [6.511, 8.842, 10.909], [9.819, 4.917, 10.295], [3.685, 5.188, 7.163], [7.468, 5.721, 5.622], [10.229, 5.273, 3.065], [1.09, 5.517, 6.147], [0.019, 2.737, 11.364], [0.06, 6.446, 8.403], [7.81, 9.911, 4.157], [10.664, 8.441, 7.307], [4.565, 11.573, 10.985], [3.641, 5.784, 2.369], [0.851, 8.445, 10.075], [5.1, 2.752, 3.271], [3.354, 9.963, 5.927], [11.718, 3.286, 4.777], [5.214, 1.421, 7.749], [10.274, 8.273, 4.109], [6.362, 4.025, 7.518], [10.327, 6.013, 5.72], [2.759, 4.503, 11.719], [8.871, 10.487, 6.607], [7.241, 11.427, 9.501], [10.073, 7.861, 10.221], [0.921, 6.454, 3.419], [0.667, 1.246, 8.756], [4.855, 10.071, 3.804], [2.7, 8.538, 2.999], [2.679, 4.075, 4.437], [5.456, 7.603, 3.326], [4.539, 4.261, 9.645], [4.587, 0.265, 1.932], [6.783, 2.12, 9.888], [3.232, 1.891, 9.711], [5.171, 2.86, 0.299], [10.798, 1.025, 6.766], [10.326, 2.341, 2.37], [9.763, 1.842, 9.649], [6.702, 2.223, 5.336], [8.496, 6.141, 0.509], [0.203, 0.35, 1.336], [1.376, 0.39, 5.871], [7.913, 8.849, 8.503], [1.667, 11.343, 10.431], [11.063, 7.064, 1.043]]}}, "structure_relaxed_by_dft": {"cubic_cell_side_angstrom": 11.882, "positions_angstrom": {"P": [[11.562, 0.39, 10.924], [7.515, 7.02, 10.015], [3.241, 3.109, 1.817], [6.68, 7.831, 1.243], [6.671, 0.856, 0.049], [6.066, 0.176, 3.792], [8.594, 3.628, 8.495], [8.849, 9.97, 10.776], [4.537, 3.182, 5.823], [11.53, 0.727, 4.124], [8.583, 8.017, 6.024], [10.432, 4.518, 0.897]], "Ta": [[6.033, 8.136, 6.033], [9.83, 11.107, 2.759], [0.162, 9.117, 2.465], [11.277, 9.868, 11.803], [0.426, 5.603, 11.216], [6.183, 11.204, 6.185], [10.409, 10.825, 9.003], [3.241, 11.576, 8.262], [7.099, 4.659, 10.344], [8.686, 6.101, 7.957], [7.609, 1.346, 2.348], [8.979, 8.951, 1.255], [8.081, 3.796, 3.473], [3.247, 6.944, 5.05], [1.891, 1.598, 3.245], [1.951, 7.546, 0.5], [1.514, 3.927, 9.355], [2.098, 1.59, 0.07], [3.959, 0.815, 5.02], [6.617, 10.602, 1.587], [8.099, 1.326, 7.464], [2.587, 7.825, 7.619], [5.128, 6.45, 11.534], [5.478, 6.799, 8.522]], "Ti": [[4.434, 9.028, 0.815], [1.66, 10.855, 3.925], [0.834, 4.002, 1.981], [8.026, 7.097, 3.275], [6.376, 5.222, 1.841], [9.17, 3.576, 5.971], [9.032, 0.958, 4.773], [9.267, 0.333, 0.143], [11.141, 10.506, 5.453], [5.35, 9.695, 8.336], [0.822, 8.256, 5.395], [2.208, 2.677, 6.962], [2.286, 10.525, 1.251], [1.061, 10.203, 7.781], [2.881, 6.407, 9.797], [11.099, 3.628, 7.888], [3.56, 8.984, 10.03], [5.343, 5.233, 4.543], [8.399, 3.073, 0.319], [6.525, 9.059, 10.904], [9.941, 4.721, 10.302], [3.527, 5.126, 7.137], [7.583, 5.704, 5.517], [10.247, 5.307, 3.191], [1.008, 5.323, 6.074], [11.554, 2.78, 11.463], [0.037, 6.28, 8.383], [7.647, 9.908, 4.099], [10.67, 8.459, 7.427], [4.685, 11.406, 10.98], [3.662, 5.658, 2.294], [0.711, 8.31, 9.954], [5.163, 2.857, 3.242], [3.477, 9.836, 6.009], [11.723, 3.221, 4.713], [5.214, 1.432, 7.663], [10.178, 8.34, 4.129], [6.385, 4.055, 7.442], [10.367, 6.13, 5.771], [2.87, 4.504, 11.724], [8.75, 10.53, 6.563], [7.279, 11.489, 9.526], [9.905, 7.713, 10.243], [0.907, 6.369, 3.348], [0.827, 1.196, 8.899], [4.526, 10.219, 3.571], [2.673, 8.414, 2.926], [2.64, 4.028, 4.386], [5.417, 7.72, 3.317], [4.609, 4.307, 9.571], [4.395, 0.597, 1.792], [6.804, 2.194, 9.803], [3.494, 1.928, 9.737], [5.281, 3.01, 0.258], [10.846, 1.025, 6.86], [10.325, 2.308, 2.411], [9.859, 1.735, 9.586], [6.715, 2.21, 5.27], [8.416, 6.177, 0.459], [0.162, 0.267, 1.499], [1.406, 0.406, 6.001], [7.989, 8.935, 8.483], [1.754, 10.946, 10.564], [10.916, 7.117, 1.044]]}}, "run_times": ["tight r²SCAN relaxation in our DFT code, 6 runs (100 atoms): 35 to 54 s each on 16 vCPUs (AMD EPYC).", "r²SCAN relaxations in our DFT code at a strain of each sign, 21 runs (100 atoms): 67 to 256 s each on 16 vCPUs (AMD EPYC, Intel Xeon)."]}